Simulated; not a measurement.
{"formula": "BeGeSb2", "space_group": "I-42d", "property": "band gap under pressure", "method": {"name": "r²SCAN+rVV10, from cells of slightly less and more volume with the shape and atoms relaxed, at 0 K", "program": "dft", "known_error": "In our tests of r²SCAN on nine mostly stiff crystals without moments, the gap's dE/d ln V was on average 1.0 eV from the measured one and its dE/dP 7 meV per GPa, though a soft crystal's error per GPa can be many times that."}, "notes": ["The remaining notes are on the crystal's structure and ground state.", "With spin–orbit coupling a gap in r²SCAN+rVV10 is usually too narrow, so it needn't be nearer the real one than the gap without."], "caution": "Some of these results are doubtful; see the notes after them.", "structure": {"cell": {"a": 5.845, "c": 11.744}, "sites": [["Be", "4a", 0, 0, 0], ["Ge", "4b", 0, 0, 0.5], ["Sb", "8d", 0.22, 0.25, 0.125]], "relaxed_in": "r²SCAN+rVV10", "starting_structure": "a calculated one from the Alexandria database"}, "values": {"gap_slope_with_pressure_meV_per_GPa": -32.4, "gap_slope_with_log_volume_eV": 1.94, "least_direct_gap_slope_with_log_volume_eV": 1.81, "hydrostatic_bulk_modulus_GPa": 60.0}, "ground_state": {"method": "r²SCAN+rVV10", "program": "dft", "energy_above_hull_meV_per_atom": 15, "band_gap_eV": 0.17, "band_gap_with_spin_orbit_eV": 0.0, "magnetic_order": "none"}, "notes_on_the_results": {"notes": ["With 1% less and more volume (steps of 0.01 in ln V), and the shape and atoms relaxed, the pressure changes by +0.61 and −0.59 GPa, which is a bulk modulus of 60.0 GPa. Each 1% of volume changes a by 0.34% and c by 0.33%.", "The r²SCAN+rVV10 gap changes by −20 meV when squeezed and by +19 meV when stretched, so dE/d ln V is 1.94 eV and dE/dP is −32.4 meV per GPa.", "The least direct gap changes by −18 meV when squeezed and by +18 meV when stretched, so its dE/d ln V is 1.81 eV and its dE/dP is −30.1 meV per GPa.", "Spin–orbit coupling closes the gap in r²SCAN+rVV10, so these values, which leave it out, may be far off.", "The remaining notes are on the crystal's structure and ground state.", "In r²SCAN+rVV10, a gap as narrow as this crystal's is often half the real one, or less."]}, "run_times": {"this_property": ["r²SCAN+rVV10 relaxation in a fixed cell, 5 runs (8 atoms, 200 k-points): from 4 s (1 step) to 11 s (3 steps) on 16 vCPUs (AMD EPYC), summing to 35 s.", "r²SCAN+rVV10 single point with band energies, 3 runs (8 atoms, 147 k-points, bands at 71 k-points): 20 to 23 s each on 4 vCPUs (AMD EPYC), summing to 65 s.", "Together these used 14 vCPU-minutes."]}}